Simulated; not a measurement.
{"formula": "Rb2SBr6", "space_group": "Fm-3m", "property": "refractive index and optical absorption", "method": {"name": "r²SCAN+rVV10 by independent particles, moved to HSE06's gap, without excitons, local fields, phonons or spin–orbit coupling", "program": "dft", "known_error": "In our tests on 54 crystals with direct gaps over 1.2 eV, it missed the refractive index measured below the gap by 3% on average, while Abbe numbers were about a quarter too high, and absorption near the edge was often only half the measured."}, "notes": ["The onsets share the error of HSE06's gap. In our tests on 150 semiconductors to which it gave 1 to 4 eV, HSE06 missed the measured gap by 0.3 eV on average, and was up to about 1 eV too narrow in ionic ones.", "The remaining notes are on the crystal's structure and ground state.", "The gap of a halide in r²SCAN+rVV10 is typically 25 to 35% too narrow, by our tests."], "caution": "Some of these results are doubtful; see the notes after them.", "structure": {"cell": {"a": 10.329}, "sites": [["Rb", "8c", 0.25, 0.25, 0.25], ["S", "4a", 0, 0, 0], ["Br", "24e", 0.2422, 0, 0]], "relaxed_in": "r²SCAN+rVV10", "starting_structure": "a calculated one, made by putting other elements into a structure from the Materials Project or the Crystallography Open Database and relaxing it with the learned potential PET-OMat"}, "values": {"refractive_index_at_long_wavelengths": 2.44, "electronic_permittivity": 5.96, "refractive_index_at_589_nm": 2.95, "abbe_number": null, "onset_of_direct_absorption_at_1_per_μm_eV": 2.35, "onset_above_band_gap_eV": 0.34, "onset_of_direct_absorption_at_10_per_μm_eV": 2.43, "direct_absorption_at_589_nm_per_μm": 0, "efficiency_of_an_ideal_solar_cell_0.5_μm_thick_by_direct_absorption_percent": 12.7}, "ground_state": {"method": "r²SCAN+rVV10", "program": "dft", "energy_above_hull_meV_per_atom": 3, "magnetic_order": "none"}, "notes_on_the_results": {"notes": ["Every transition is moved up by 0.49 eV, which makes the least direct gap 2.35 eV, as in HSE06. The band gap in HSE06 is 2.00 eV, and without phonons nothing is absorbed between the two.", "The transition across r²SCAN+rVV10's least direct gap, at L, is allowed: its Kane energy 2|p|²/m is 2.05 eV, as a mean over polarisations. That is summed over the 3 transitions within about 0.03 eV of the lowest. Another strong transition lies only 0.06 eV higher, and isn't counted.", "Up to 9 eV, the mean ε₂, smoothed by 0.1 eV, has peaks of 8.7 at 2.9 eV, 8.4 at 3.3 eV and 11 at 3.9 eV.", "The index rises by 0.7219 from 656 to 486 nm, for an Abbe number of 2.7, which doesn't count, since the crystal absorbs at or near those wavelengths.", "Sunlight (AM1.5G) offers 14.5 mA/cm² above the band gap of 2.00 eV, of which a film 500 nm thick on a mirror, with no reflection at its front, absorbs 8.2 by direct transitions. With only the radiative loss of a perfect absorber with that gap, a film's efficiency would be 12.7%. With so indirect a gap a real film also absorbs with a phonon's help, as silicon does, and could be far more efficient.", "Spin–orbit coupling, which is left out, narrows the band gap by 0.09 eV, and may move the onsets by as much."]}, "run_times": {"this_property": ["HSE06 single point (9 atoms, 4×4×4 k-mesh): 13 s on 16 vCPUs (Intel Xeon).", "r²SCAN+rVV10 single point with independent-particle optics (9 atoms, 4×4×4 k-mesh, 82 bands, k·p interpolation between the k-points): 35 s on 4 vCPUs (Intel Xeon).", "r²SCAN+rVV10 single point with independent-particle optics (9 atoms, 4×4×4 k-mesh, 1 k-point for the optics, 18 empty bands): 24 s on 4 vCPUs (Intel Xeon).", "Together these used 7.4 vCPU-minutes."]}}